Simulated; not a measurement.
{"title": "A matched pair for the selective deposition of Mo: MoOF₄, with Hacac as the inhibitor, on Mo(110) and on Si₃N₄", "precursor": "MoOF₄ [tetrafluorooxomolybdenum]", "inhibitor": "Hacac [acetylacetone (enol)]", "co-reactant": "H₂ [hydrogen]", "series": ["Selective deposition: each precursor, after Hacac [acetylacetone (enol)], on two surfaces. The first is bare Mo(110), and the second is amorphous Si₃N₄ with 4.3 NH₂ and 4.3 NH per nm²", "Selective deposition: MoOF₄ [tetrafluorooxomolybdenum], after each inhibitor, on two surfaces. The first is bare Mo(110), and the second is amorphous Si₃N₄ with 4.3 NH₂ and 4.3 NH per nm²"], "method": "Plane-wave PAW DFT, on periodic slabs. Learned potentials quenched any glass and proposed the poses and paths, and r²SCAN+rVV10 refined the lowest, so it gives the structures, bond lengths and charges. The other functionals' energies are single points on those structures, with hybrids only where the slab has a gap. A lower pose or path may exist, and only a few sorts of first reaction were searched. On a layer those were up to three sorts at what is left of the surface, and one attack on the inhibitor.", "known_errors": "Such calculations failed our test of whether they predict a measured selectivity. A kinetic rule, which we fixed beforehand, turned their energies into a call of growth on one surface, on the other, or with no selectivity. It was right for 22 of 50 published cases (44%), where always saying “no selectivity” is right for 25. Of the 25 selective cases it got 6 and had 3 backwards, and it called 9 of the other 25 selective. Where all the functionals agreed it was right for 19 of 38. On 24 further cases it got 11, as does that same guess. This tests the slabs, the energies and that rule together, and says nothing of any one energy's accuracy. The simpler comparisons of rates that are given here weren't tested themselves, and neither they nor the methods' agreement should be read as a forecast of whether or where a film grows. Each surface is one small, ideal patch, which is taken to stay as it is. A rate is that of the most reactive site that was found, however scarce, so a face with few such sites can seem as reactive as one with many. Steps, grain boundaries, dirt, later reactions, the precursor's decomposition in the gas and the growth of nuclei are left out, so a ratio of first steps' rates isn't a film's selectivity. This method's transition states missed our check against measurements: r²SCAN+rVV10 put 18 of 19, mostly of small molecules on silicon and metals, lower against the gas than experiments do, and was off by 0.38 eV on average (76% of their mean size, or 3.7 decades in a rate at 250 °C), and rev-vdW-DF2 by 0.30 eV (59%). A second check judged r²SCAN+rVV10's mean errors by pass marks that we fixed beforehand. Its measurements are mostly of small molecules, and its desorptions mostly of weakly bound ones, near 200 K. The 55 free-energy barriers to desorption from metals were 22% off, mostly too high, which passes, but is no better than guessing one value for all (rev-vdW-DF2 was 30% off, mostly too low, and misses). Without Au and Ag r²SCAN+rVV10's error is 32%, which would miss. The 31 on bare oxides and graphite were 18% off, which passes (rev-vdW-DF2 was 29% off, and misses). The 20 prefactors of desorption were 1.5 decades off, mostly too high, which only just passes, but is no better than guessing one value for all. The 16 free-energy barriers to a first reaction on metals were 26% off, mostly too low, which misses (rev-vdW-DF2 was 26% off, mostly too low, and misses). The 14 free-energy barriers to a layer's decomposition on metals were 51% off, mostly too high, which misses, and is no better than guessing one value for all (rev-vdW-DF2 was 50% off, and misses). The worst was four times too high, in a perfect layer that left its fragments no free site, and 3 more layers gave no value. The 10 chances that a precursor reacts at a collision were 4.2 decades off, too high in 8, which misses, and is no better than guessing one value for all (rev-vdW-DF2 was 4.0 decades off, too high in 8, and misses). About half of those references are our estimates from the dose that saturates a face, whereas the calculation is for its best site. The 12 chances that H₂ or CH₄ reacts at a collision with a metal were 1.6 decades off, too high in 12, which passes (rev-vdW-DF2 was 1.0 decades off, too high in 10, and passes). The 43 full layers' densities were 27% off, which misses. On metals the outcome was right for 42 of 43 molecules that react on heating, and 18 of 27 that leave whole, which misses. Another 5 of its slowest cases hadn't ended. No rate was checked for a precursor of Mo, Ru or Hf, on a native oxide, or for any precursor on a layer. The Si₃N₄ slab isn't in its lowest form. The values here count from the slab as it was prepared, unless they say otherwise.", "definitions": "Energies are electronic ones, in eV, with no zero-point term. A binding energy, a top and a reaction energy count from the surface and the molecule apart, and are negative where they lie lower. A reaction's top is its highest saddle, or what stands in for one, and its products may lie higher still. Its barrier is that top above the whole molecule's bound state, as it's given. No barrier was searched between that state and the gas or a path's start, so the desorption barrier is taken as the binding's size. A reaction's values are those of the site where its path was followed, and its product may lie lower at another. A table of the fastest reaction's rates takes each method's own fastest at each temperature. But on a layer each reaction's way in from the gas was followed too, and gives the top where it's the harder step. A layer's loss counts from the intact layer, with any co-reactant apart. It's that of one of the better-held molecules, so a weaker one may go sooner, and the last ones later. A method that has no value for it is given r²SCAN+rVV10's in the fates. Those and the uptakes are a freshly dosed layer's, before any co-reactant. A star marks what is bound to the surface, and ·H a molecule or ligand that has taken up a hydrogen.", "rates": {"about": "Rates are by transition-state theory, from each named method's energies on r²SCAN+rVV10's structures, with a value for each temperature. The spread is the range of the methods' logarithms. rev-vdW-DF2 and optB88-vdW are close kin, so their agreement shows little. Gases are ideal, with their translation, rigid rotation, symmetry number and spin. Calculated vibrations are r²SCAN+rVV10's harmonic ones, of the whole molecule and of the surface's light atoms that it engages. A small imaginary one counts as real, and any under 50 cm⁻¹ is raised to that. Vibrations from the clean face are r²SCAN+rVV10's harmonic ones for the same sort of state without the inhibitor, so they leave out any entropy that crowding takes. Estimated vibrations come from a rule of ours, which turns a gas's rigid motions into soft vibrations and is fitted to calculated ones, so their prefactors are only typical ones. On 919 calculated states, most of them outside that fit, it misses the free energy's thermal part by 12% on average (about 13-fold in a rate at 280 °C), and by far more with bulky ligands, so it's shifted to match a like calculated state where there is one. Every site is taken to cover 0.2 nm², to match the calculated one, to ignore its neighbours and to trap each molecule that strikes it while it's empty. Desorption follows from that by detailed balance. “At once” marks a constant over kT/h, about 10¹³ s⁻¹, where this theory fails and no spread is given. A reaction's rate is how fast an unreacted site is converted for good, if that were its only reaction. A product can fall back until its by-product leaves, or until a further step uses it up, which is assumed to take a second. Only the time that a site spends unreacted is counted, so a rate can exceed that step's. A reaction with no barrier, whose product lies below the bound molecule, is taken straight from the gas, with no wait as that molecule, so its rate is an upper limit. A layer's group that leaves as a molecule counts as lost only once it's in the gas. An H atom that splits off an arriving molecule on a metal is assumed not to return. The rate includes the wait for a molecule, so it can't exceed the collisions, and methods that all reach that limit may still differ on the barrier. Tunnelling, other conformers and a weakly bound molecule's free gliding are left out, so the spread isn't the whole error. These are single steps on an ideal face, and not rates of growth.", "celsius": [250, 400, 550], "pressures_Pa": {"precursor": 10, "inhibitor": 100, "co-reactant": 100}}, "surfaces": {"Mo(110)": {"is": "bare Mo(110)", "work_function_eV": {"r²SCAN+rVV10": 4.74}}, "Si₃N₄": {"is": "amorphous Si₃N₄ with 4.3 NH₂ and 4.3 NH per nm²", "note": "This is one patch of 1.2 nm² of one glass, whose sites differ from each other and from other patches'. Its top has tetrahedra that share an edge, which may be unusually reactive.", "slab's_band_edges_from_the_vacuum_eV": {"r²SCAN+rVV10": {"highest_filled": -4.53, "lowest_empty": -0.76}, "HSE06-D3(BJ)": {"highest_filled": -5.15, "lowest_empty": -0.75}}}}, "precursor_on_the_clean_surfaces": {"Mo(110)": {"cell": "1.12 nm², 64 atoms before the gas, 3×3 k-points and 570 eV", "whole_molecule": "No adsorbed state in which it stays whole is given.", "fastest_reaction_by_r²SCAN+rVV10_at_400_C": {"equation": "MoOF₄ → MoOF₃* + F*", "doubts": ["Some of these results are doubtful; see the notes after them."], "sort": "scission of its Mo–F bond", "bader_charge_of_the_gas's_atoms_at_its_end_e": -2.09, "reaction_energy_eV": {"r²SCAN+rVV10": -4.78, "rev-vdW-DF2": -4.22, "optB88-vdW": -4.32, "spread": "0.56 eV (12%)"}, "vibrations": "calculated", "notes_on_the_results": {"doubts": ["No barrier was found on the path to its product, so its rate is an upper limit.", "Its reaction energy is that of a lower form of the product, to which no way was calculated."]}}, "other_reactions": [{"equation": "MoOF₄ → MoF₄* + O*", "doubts": ["Some of these results are doubtful; see the notes after them."], "r²SCAN+rVV10": {"reaction_energy_eV": -5.01}, "notes_on_the_results": {"doubts": ["Another proposed path, which might be lower, came to nothing in DFT.", "One of its bonds parts where no saddle was located, so its saddle is that of another stage."]}}], "notes_on_the_results": {"doubts": ["No bound state of the whole molecule was found, as the poses that DFT relaxed reacted."]}}, "Si₃N₄": {"cell": "1.16 nm², 105 atoms before the gas, 1×1 k-points and 570 eV", "doubts": ["Some of these results are doubtful; see the notes after them."], "whole_molecule": {"held_by": "1 bond between its Mo and the face's N and 1 hydrogen bond between its F and the face's H", "shortest_distances_Å": {"its Mo to the face's N": 2.41, "its F to the face's H": 2.14}, "bader_charge_of_the_bound_molecule_e": -0.18, "binding_energy_eV": {"r²SCAN+rVV10": -1.54, "rev-vdW-DF2": -1.34, "optB88-vdW": -1.53, "HSE06-D3(BJ)": -1.61, "spread": "0.27 eV (18%)"}, "vibrations": "calculated", "desorption": {"log10_prefactor_per_second_at_400_C": 16.9, "log10_rate_constant_per_second": {"r²SCAN+rVV10": [3.4, 6.4, 8.3], "rev-vdW-DF2": [5.3, 7.9, 9.5], "optB88-vdW": [3.5, 6.5, 8.4], "HSE06-D3(BJ)": [2.7, 5.9, 7.9], "spread": [2.6, 2.0, 1.6]}}}, "fastest_reaction_by_r²SCAN+rVV10_at_400_C": {"equation": "N–H* + MoOF₄ → N–MoOF₃* + HF", "sort": "exchange of its F with the face's N–H", "lengths_at_its_top_Å": {"N–H, parting": 4.7, "Mo–F, parting": 4.32, "Mo–N, forming": 1.88}, "reaction_energy_with_the_by_product_in_the_gas_eV": {"r²SCAN+rVV10": -0.35, "rev-vdW-DF2": -0.32, "optB88-vdW": -0.43, "HSE06-D3(BJ)": -0.65, "spread": "0.33 eV (94%)"}, "the_same_with_the_product_settled_to_a_lower_form_which_the_rates_do_not_use_eV": {"r²SCAN+rVV10": -0.56, "rev-vdW-DF2": -0.5, "optB88-vdW": -0.59, "HSE06-D3(BJ)": -0.81, "spread": "0.31 eV (55%)"}, "desorption_barrier_of_the_by_product_eV": {"r²SCAN+rVV10": 0.57, "rev-vdW-DF2": 0.54, "optB88-vdW": 0.57, "HSE06-D3(BJ)": 0.54, "spread": "0.03 eV (5%)"}, "vibrations": "calculated and estimated", "log10_prefactor_per_second_at_400_C": 14.2}, "other_reactions": [{"equation": "MoOF₄ → MoOF₃* + F*, opening one of the face's Si–N bonds", "r²SCAN+rVV10": {"reaction_energy_eV": -1.67}, "notes_on_the_results": {"doubts": ["At 400 °C its product mostly falls back."]}}, {"equation": "MoOF₄ → MoOF₃* + F*", "r²SCAN+rVV10": {"reaction_energy_eV": -2.1}, "notes_on_the_results": {"doubts": ["Bonds other than its own changed too, and the energies include that."]}}, {"equation": "N–H* + MoOF₄ → N–MoF₄(OH)*", "doubts": ["Some of these results are doubtful; see the notes after them."], "r²SCAN+rVV10": {"reaction_energy_eV": -0.33}, "notes_on_the_results": {"doubts": ["At 400 °C its product mostly falls back.", "Its saddle is very loose, or another motion's."]}}], "notes_on_the_results": {"doubts": ["In r²SCAN+rVV10 the bound molecule closes the slab's gap, so part of an electron has probably moved between them, and the binding may depend more than usual on the cell and the functional."]}}}, "inhibitor_on_the_clean_surfaces": {"Mo(110)": {"cell": "1.12 nm², 64 atoms before the gas, 3×3 k-points and 540 eV", "whole_molecule": {"held_by": "2 bonds between its O and the face's Mo and 6 bonds between its C and the face's Mo", "shortest_distances_Å": {"its O to the face's Mo": 2.04, "its C to the face's Mo": 2.22}, "its_most_stretched_bond": "C–O, by 10%", "bader_charge_of_the_bound_molecule_e": -1.25, "binding_energy_eV": {"r²SCAN+rVV10": -2.92, "rev-vdW-DF2": -2.55, "optB88-vdW": -2.43, "spread": "0.49 eV (17%)"}, "vibrations": "calculated", "desorption": {"log10_prefactor_per_second_at_400_C": 20.0, "log10_rate_constant_per_second": {"r²SCAN+rVV10": [-8.1, -1.8, 2.1], "rev-vdW-DF2": [-4.5, 1.0, 4.4], "optB88-vdW": [-3.3, 1.9, 5.2], "spread": [4.8, 3.7, 3.1]}}}, "fastest_reaction_by_r²SCAN+rVV10_at_400_C": {"equation": "Hacac → C₅H₇O₂* + H*, by C–H scission", "doubts": ["Some of these results are doubtful; see the notes after them."], "sort": "scission of one of its C–H bonds", "lengths_at_its_top_Å": {"C–H, parting": 1.49}, "bader_charge_of_the_gas's_atoms_at_its_end_e": -1.76, "vibrations": "calculated", "log10_prefactor_per_second_at_400_C": 13.3, "notes_on_the_results": {"doubts": ["Its reaction energy is that of a lower form of the product, to which no way was calculated."]}}, "other_reactions": [{"equation": "Hacac → acac* + H*, by O–H scission"}]}, "Si₃N₄": {"cell": "1.16 nm², 105 atoms before the gas, 1×1 k-points and 540 eV", "whole_molecule": {"held_by": "2 hydrogen bonds between its O and the face's H", "shortest_distances_Å": {"its O to the face's H": 2.11}, "bader_charge_of_the_bound_molecule_e": 0.0, "binding_energy_eV": {"r²SCAN+rVV10": -0.72, "rev-vdW-DF2": -0.67, "optB88-vdW": -0.85, "HSE06-D3(BJ)": -0.76, "ωB97M-V": -0.76, "spread": "0.18 eV (25%)"}, "vibrations": "calculated", "desorption": {"log10_prefactor_per_second_at_400_C": 17.1, "log10_rate_constant_per_second": {"r²SCAN+rVV10": [11.6, 12.8, "at once"], "rev-vdW-DF2": [12.0, "at once", "at once"], "optB88-vdW": [10.3, 11.9, 12.8], "HSE06-D3(BJ)": [11.2, 12.5, "at once"], "ωB97M-V": [11.1, 12.5, "at once"], "spread": [1.7, null, null]}}}, "fastest_reaction_by_r²SCAN+rVV10_at_400_C": {"equation": "NH₂* + Hacac → acac* + NH₃ (one of its paths)", "doubts": ["Its top is the highest structure on the lowest way through all that DFT's search calculated, and may be no true saddle.", "Some of these results are doubtful; see the notes after them."], "sort": "condensation of its O–H with the face's N–H group", "lengths_at_its_top_Å": {"O–H, parting": 1.83, "H–N, forming": 1.02, "Si–O, forming": 1.73}, "reaction_energy_with_the_by_product_in_the_gas_eV": {"r²SCAN+rVV10": -0.43, "rev-vdW-DF2": -0.37, "optB88-vdW": -0.56, "HSE06-D3(BJ)": -0.5, "ωB97M-V": -0.58, "spread": "0.21 eV (49%)"}, "vibrations": "calculated", "log10_prefactor_per_second_at_400_C": 11.9, "notes_on_the_results": {"doubts": ["An approximate top stands in for its transition state, so its rate is rough."]}}, "other_reactions": [{"equation": "Hacac → acac* + H*, by O–H scission, opening one of the face's Si–N bonds", "notes_on_the_results": {"doubts": ["At 400 °C its product mostly falls back."]}}, {"equation": "NH₂* + Hacac → acac* + NH₃ (one of its paths)", "r²SCAN+rVV10": {"reaction_energy_with_the_by_product_in_the_gas_eV": -0.04, "the_same_with_the_product_settled_to_a_lower_form_which_the_rates_do_not_use_eV": -0.2}}]}}, "inhibitor_layers": {"Mo(110)": {"form": "a layer of C₅H₇O₂ from Hacac, held by C–Mo and O–Mo bonds (Hacac → C₅H₇O₂* + ½ H₂)", "height_Å": 4.3, "bonds_to_the_face": {"C–Mo": {"for_each_molecule": 4.0, "mean_Å": 2.37}, "O–Mo": {"for_each_molecule": 4.6, "mean_Å": 2.19}}, "share_of_the_face_hidden_from_above": 0.97, "widest_opening_from_above_Å": 0.9, "widest_opening_with_one_missing_Å": 2.8, "energy_of_adding_the_first_eV": {"r²SCAN+rVV10": -3.29, "rev-vdW-DF2": -3.01, "optB88-vdW": -2.99, "spread": "0.30 eV (9%)"}, "loss_by_H₂": {"equation": "C₅H₇O₂* + H₂ → Hacac + H*", "doubts": ["Some of these results are doubtful; see the notes after them."], "reaction_energy_with_the_by_product_in_the_gas_eV": {"r²SCAN+rVV10": 1.3, "rev-vdW-DF2": 1.06, "optB88-vdW": 1.21, "spread": "0.24 eV (18%)"}, "vibrations": "calculated", "log10_rate_per_molecule_per_second": {"rev-vdW-DF2": [-3.8, -2.2, -1.1], "optB88-vdW": [-4.4, -2.6]}, "notes_on_the_results": {"doubts": ["The layer is crowded, in that its weakest molecule gains 2.1 eV less than a lone one in r²SCAN+rVV10. Any one molecule's loss can relieve that, so a fast loss may only thin the layer."]}}}, "Si₃N₄": {"form": "a layer of C₅H₇O₂ from Hacac, held by O–Si bonds, in place of some of the face's NH₂ (Hacac + NH₂* → C₅H₇O₂* + NH₃)", "molecules_in_the_cell": 4, "molecules_per_nm2": 3.4, "height_Å": 4.0, "bonds_to_the_face": {"O–Si": {"for_each_molecule": 1.0, "mean_Å": 1.68}}, "hydrogen_bonds": {"the face's N–H to its O": {"for_each_molecule": 1.0, "mean_Å": 2.02}}, "share_of_the_face_hidden_from_above": 0.93, "widest_opening_from_above_Å": 1.2, "widest_opening_with_one_missing_Å": 3.9, "face's_protons_left_in_the_cell": {"N–H": 7}, "energy_of_adding_the_first_eV": {"r²SCAN+rVV10": -0.43, "rev-vdW-DF2": -0.37, "optB88-vdW": -0.56, "HSE06-D3(BJ)": -0.5, "ωB97M-V": -0.58, "spread": "0.21 eV (49%)"}, "notes_on_the_results": {"doubts": ["By r²SCAN+rVV10 this form wouldn't be taken up in 100 s at 100 Pa and then stay for a second, between 100 and 300 °C, so the layer may not form."]}}}, "precursor_on_a_full_layer": {"Mo(110)": {"cell": "1.54 nm², with 158 atoms in the slab and its layer, 2×2 k-points and a cutoff of 570 eV", "doubts": ["Some of these results are doubtful; see the notes after them."], "whole_molecule": {"held_by": "the charge that it has traded with the surface, with no bond or hydrogen bond, going by distances", "shortest_distances_Å": {"its F to an inhibitor's H": 2.22}, "height_of_its_Mo_above_the_undisturbed_layer's_highest_heavy_atom_Å": 2.5, "bader_charge_of_the_bound_molecule_e": -0.75, "binding_energy_eV": {"r²SCAN+rVV10": -1.36, "rev-vdW-DF2": -1.09, "optB88-vdW": -1.27, "spread": "0.27 eV (20%)"}, "vibrations": "estimated", "desorption": {"log10_prefactor_per_second_at_400_C": 15.9, "log10_rate_constant_per_second": {"r²SCAN+rVV10": [4.2, 6.8, 8.4], "rev-vdW-DF2": [6.7, 8.8, 10.1], "optB88-vdW": [5.0, 7.5, 9.0], "spread": [2.5, 2.0, 1.7]}}}, "notes_on_the_results": {"doubts": ["The bound precursor is partly or wholly an ion, with no bond to the face or the layer. Such ions repel, so this binding holds only for about one to a cell, and doesn't show that they would fill the sites. No hybrid checked that transfer of charge, which semilocal functionals tend to overstate."]}}, "Si₃N₄": "It isn't given here, since this layer isn't shown to stay at any of these temperatures, by any of the methods."}, "precursor_on_a_layer_with_one_molecule_missing": {"Mo(110)": {"cell": "1.54 nm², with 144 atoms in the slab and its layer, 2×2 k-points and a cutoff of 570 eV", "not_searched": ["No further reaction was searched, since in the learned potential the precursor reacts freely with the face itself."], "whole_molecule": {"held_by": "bonding of its Mo to the face's Mo, bonding of its F to the face's Mo, bonding of its O to the face's Mo and bonding of its Mo to an inhibitor's O", "shortest_distances_Å": {"its O to the face's Mo": 2.09, "its F to the face's Mo": 2.02, "its Mo to the face's Mo": 2.67}, "height_of_its_Mo_above_the_undisturbed_layer's_highest_heavy_atom_Å": -0.6, "bader_charge_of_the_bound_molecule_e": -1.62, "binding_energy_eV": {"r²SCAN+rVV10": -3.3, "rev-vdW-DF2": -2.61, "optB88-vdW": -2.79, "spread": "0.69 eV (21%)"}, "vibrations": "estimated", "desorption": {"log10_prefactor_per_second_at_400_C": 17.2, "log10_rate_constant_per_second": {"r²SCAN+rVV10": [-13.5, -6.7, -2.3], "rev-vdW-DF2": [-6.9, -1.5, 1.9], "optB88-vdW": [-8.6, -2.8, 0.8], "spread": [6.6, 5.2, 4.2]}}}, "fastest_reaction_by_r²SCAN+rVV10_at_400_C": {"equation": "MoOF₄ → MoOF₃* + F*", "doubts": ["Some of these results are doubtful; see the notes after them."], "sort": "scission of its Mo–F bond", "reaction_energy_eV": {"r²SCAN+rVV10": -3.31, "rev-vdW-DF2": -2.66, "optB88-vdW": -2.76, "spread": "0.65 eV (20%)"}, "vibrations": "from the clean face and estimated", "notes_on_the_results": {"doubts": ["No barrier was found on the path to its product, so its rate is an upper limit.", "That nothing hinders its way from the gas is the learned potential's finding alone."]}}}, "Si₃N₄": "It isn't given here, since this layer isn't shown to stay at any of these temperatures, by any of the methods."}, "comparison": {"about": "These are calculated steps on ideal slabs, and no forecast of whether or where a film grows, even where the methods agree. A rule that we built on such steps called 22 of 50 published cases of selective deposition rightly (44%), where always saying “no selectivity” gets 25. What follows comes from the same states as the rates above. The precursor's uptake is how often an empty site gains it for at least a second. Where the bound molecule stays that long, every collision is assumed to count, less any that a calculated saddle before that state turns back. Otherwise it's the collisions times the chance of its likeliest reaction that leaves its central atom there. It has a range where a product can fall back or carry that atom off, or where the whole molecule, if it ignored its neighbours, would fill most sites but leaves within a second, as the further step that uses that state up takes a second or no time. Where r²SCAN+rVV10 has a by-product leave within that second, its calculated exit is the further step, and gives no range. By our own criterion the inhibitor stays where a lone molecule takes the layer's form within 100 s at 100 Pa, and then can't return to the gas within a second. A form that loses an H to a metal, or an acidic one to a bare metallic nitride's N or a metal's adsorbed O (whose hop to the metal is assumed), stays instead unless it's over 0.2 eV uphill in free energy, with that H adsorbed or gone as H₂ at 0.1 Pa, and always where we lack the H's energy. The layer is then taken to be complete, unless heat removes one of its molecules, or takes one over the top of a scission on a metal (other than a β hydrogen's), within a second, which may only thin it, and the precursor then has no rate. Nor has it where a form that wouldn't last crosses such a top, or loses one of two fragments other than H, sooner than it returns to the gas. Otherwise, where no form stays the surface is taken to be clean, though a few molecules may still break there, and where only another form does, whose layer wasn't calculated, the precursor has no rate. A layer is full by our own cut-off on what a further molecule gains, and a missing molecule's site is as it was before the inhibitor came. Further bonds, cross-links and reactions of a molecule's leftover ligands are left out, and only a few sorts of loss were searched. A form that has given off a by-product is assumed not to return, though on a hydroxylated oxide it might, by taking a neighbouring OH's proton.", "the_inhibitor's_fate": {"Mo(110)": {"note": "These leave out its decomposition, which has no calculated rate.", "r²SCAN+rVV10": ["stays unless it decomposes", "stays unless it decomposes", "stays unless it decomposes"], "rev-vdW-DF2": ["stays unless it decomposes", "stays unless it decomposes", "stays but may not fill its layer"], "optB88-vdW": ["stays unless it decomposes", "stays unless it decomposes", "stays unless it decomposes"]}, "Si₃N₄": {"r²SCAN+rVV10": ["reacts too slowly to stay", "reacts too slowly to stay", "reacts too slowly to stay"], "rev-vdW-DF2": ["reacts too slowly to stay", "reacts too slowly to stay", "reacts too slowly to stay"], "optB88-vdW": ["reacts too slowly to stay", "reacts too slowly to stay", "reacts too slowly to stay"], "HSE06-D3(BJ)": ["reacts too slowly to stay", "reacts too slowly to stay", "reacts too slowly to stay"], "ωB97M-V": ["reacts too slowly to stay", "reacts too slowly to stay", "reacts too slowly to stay"]}}, "log10_of_the_precursor's_uptake_on_Mo(110)_over_that_on_Si₃N₄": {"without the inhibitor": {"r²SCAN+rVV10": [0.0, 0.0, 0.1], "rev-vdW-DF2": [0.0, 0.1, 0.2], "optB88-vdW": [0.0, 0.0, 0.0], "spread": [0.0, 0.1, 0.2]}}, "at_400_C": {"without the inhibitor": "By r²SCAN+rVV10, on Mo(110) the precursor is taken up by reacting (MoOF₄ → MoOF₃* + F*), at about 10^4 s⁻¹. On Mo(110) DFT didn't search for a barrier on the way to that path's start, so the rate may be too high. On Si₃N₄ the precursor is taken up by reacting (N–H* + MoOF₄ → N–MoOF₃* + HF), at about 10^4 s⁻¹. Its calculated uptake is within tenfold on the two by all 3 methods. It's over 1 s⁻¹ on both by all 3 methods."}}, "run_times": {"about": "Measured hours of all the calculations that this pair draws on, most of which other records share. A card is a GPU.", "programs": ["dft", "dft", "PET-MAD-S 1.6.0", "simple-dftd3 1.7"], "r²SCAN+rVV10": {"core_hours": 1370.82}, "rev-vdW-DF2": {"core_hours": 149.06}, "optB88-vdW": {"core_hours": 159.17}, "HSE06-D3(BJ)": {"core_hours": 8.09, "card_hours": 0.15}, "ωB97M-V": {"core_hours": 2.83, "card_hours": 0.18}, "searches, and other runs": {"core_hours": 558.2, "card_hours": 0.31}}}